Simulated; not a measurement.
{"formula": "C8H20AlN3", "space_group": "P-1", "property": "refractive index and optical absorption", "method": {"name": "r²SCAN+rVV10 by independent particles, moved to HSE06's gap, without excitons, local fields, phonons or spin–orbit coupling", "program": "dft", "known_error": "In our tests on three crystals of molecules or rare-gas atoms the refractive index was 6 to 9% too high, partly because their relaxed cells are denser than the measured ones."}, "notes": ["The onsets rest on HSE06's gap, which is too narrow in such crystals, and leave out excitons, which lower a real edge and so take back much of that error, or reverse it. In our two tests, that gap lay 0.3 and 0.4 eV above the measured edge of absorption.", "The remaining notes are on the crystal's structure and ground state.", "In a crystal of molecules, the gap in r²SCAN+rVV10 was typically 35 to 45% narrower than by G₀W₀ in our tests."], "structure": {"cell": {"a": 6.503, "b": 8.953, "c": 9.583, "alpha": 78.19, "beta": 73.26, "gamma": 74.94}, "sites": [["N", "2i", 0.0029, 0.4279, 0.3321], ["N", "2i", 0.0352, 0.3064, 0.1126], ["N", "2i", 0.1251, 0.1505, 0.3342], ["H", "2i", 0.0556, 0.8034, 0.2058], ["H", "2i", 0.114, 0.2719, 0.5015], ["H", "2i", 0.1289, 0.0597, 0.8861], ["H", "2i", 0.1876, 0.8036, 0.9296], ["H", "2i", 0.2024, 0.4681, 0.128], ["H", "2i", 0.174, 0.0644, 0.1385], ["H", "2i", 0.2116, 0.5531, 0.4617], ["H", "2i", 0.2274, 0.1511, 0.7083], ["H", "2i", 0.2298, 0.7875, 0.7413], ["H", "2i", 0.2105, 0.9944, 0.5127], ["H", "2i", 0.2431, 0.9083, 0.3553], ["H", "2i", 0.3051, 0.6452, 0.5721], ["H", "2i", 0.3067, 0.6198, 0.8664], ["H", "2i", 0.319, 0.4409, 0.609], ["H", "2i", 0.3204, 0.3057, 0.3359], ["H", "2i", 0.3531, 0.1894, 0.1301], ["H", "2i", 0.4384, 0.0146, 0.3576], ["H", "2i", 0.4346, 0.7916, 0.1175], ["H", "2i", 0.4402, 0.6178, 0.2412], ["H", "2i", 0.5165, 0.387, 0.9469], ["Al", "2i", 0.162, 0.3413, 0.8923], ["C", "2i", 0.0319, 0.4531, 0.1742], ["C", "2i", 0.1087, 0.1713, 0.8136], ["C", "2i", 0.1489, 0.2894, 0.3814], ["C", "2i", 0.1866, 0.7284, 0.8537], ["C", "2i", 0.1843, 0.1697, 0.175], ["C", "2i", 0.2198, 0.5534, 0.574], ["C", "2i", 0.2624, 0.0101, 0.3927], ["C", "2i", 0.4789, 0.3312, 0.8685]], "relaxed_in": "r²SCAN+rVV10", "starting_structure": "a measured one from the Crystallography Open Database"}, "values": {"refractive_index_at_long_wavelengths": 1.62, "electronic_permittivity": 2.61, "refractive_index_at_589_nm": 1.63, "refractive_index_at_589_nm_by_polarisation": {"nearly perpendicular to the ab plane": 1.63, "at 7° from b": 1.63, "at 21° from a": 1.64}, "birefringence_at_long_wavelengths": 0.01, "birefringence_at_589_nm": 0.012, "abbe_number": 55, "onset_of_direct_absorption_at_1_per_μm_eV": 5.92, "onset_above_band_gap_eV": 0.41, "onset_of_direct_absorption_at_10_per_μm_eV": 6.58, "direct_absorption_at_589_nm_per_μm": 0, "efficiency_of_an_ideal_solar_cell_0.5_μm_thick_by_direct_absorption_percent": 0.0}, "ground_state": {"method": "r²SCAN+rVV10", "program": "dft", "energy_above_hull_meV_per_atom": 210, "magnetic_order": "none"}, "notes_on_the_results": {"notes": ["Every transition is moved up by 1.04 eV, which makes the least direct gap 5.57 eV, as in HSE06. The band gap in HSE06 is 5.51 eV, and without phonons nothing is absorbed between the two.", "The transition across r²SCAN+rVV10's least direct gap, at Γ, is forbidden or nearly so: its Kane energy 2|p|²/m is under 0.01 eV. The first transition at that point whose mean Kane energy is 1 eV or more lies 2.67 eV higher.", "Direct absorption that is under 1 per μm, but can still matter in a thick piece, begins at the least direct gap of 5.57 eV.", "Some polarisation reaches 1 per μm at 5.78 eV, and at 6.38 eV all of them do, a spread of 0.60 eV. The first polarisation lies at 28° from b and the last at 50° from c, 69° apart.", "Up to 13 eV, the mean ε₂, smoothed by 0.1 eV, has a peak of 3.6 at 12.7 eV.", "The remaining notes are on the crystal's structure and ground state.", "Its volume ends 5% smaller than in the measured structure from which it began. The calculation leaves out thermal and zero-point expansion."]}, "run_times": {"this_property": ["HSE06 single point with band energies (64 atoms, 12 k-points, bands at 6 k-points): 23 s on 16 vCPUs (AMD EPYC).", "r²SCAN+rVV10 single point with independent-particle optics (64 atoms, 40 k-points, 207 bands, k·p interpolation between the k-points): 43 s on 16 vCPUs (AMD EPYC).", "r²SCAN+rVV10 single point with independent-particle optics (64 atoms, 40 k-points, 1 k-point for the optics, 96 empty bands): 28 s on 16 vCPUs (AMD EPYC).", "Together these used 25 vCPU-minutes."]}}